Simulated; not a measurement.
{"material": "I4/mmm In(101) on Fd-3m ZnGa₂O₄(111)", "family": "metals on semiconductors and insulators", "design": {"substrate": "ZnGa2O4", "film": "In", "fit": 1}, "method": "One abrupt interface between two stoichiometric slabs in vacuum, at 0 K, with the film strained to the substrate. Indices are on the axes of each space group's standard setting. Each crystal was relaxed beforehand in r²SCAN+rVV10 in VASP. The learned potential PET-MAD ranked its faces and endings, and with D3 chose the arrangement, and but for magnetic metals and some other magnets set the film's thinning and inner displacements and each slab's far face, which DFT holds as they are. r²SCAN+rVV10 in our DFT code (PAW, 480 eV, dipole correction) relaxed up to 6 Å on each side of the interface, and the same atoms of each slab alone, for up to three pairs of endings. The values are those of the pair with the highest work of separation less the cost of its two cuts, which is the potential's less what the bare slabs gain in DFT. Band edges are those of the unstrained bulk crystals in HSE06, plus any spin–orbit shift from r²SCAN in VASP, lined up by the atoms' potentials in each slab's middle, and followed to the interface along any field there.", "check_against_measurements": {"summary": "The barriers were compared with published measurements on 249 pairs, whatever face was measured and with a pair's two barriers related by its measured gap, and were 0.45 eV off for electrons and 0.53 for holes (root mean square), with the largest misses on wide gaps. Their differences between two substrates under one metal beat predicting none, though for electrons only narrowly without the gaps of over 5 eV, but those between two metals on one substrate didn't: they were 0.44 eV off against 0.38, though 70% of those measured at 0.2 eV or more had the right sign. The works were compared with those of 62 pairs, mostly from liquid drops on ceramics or glass and then raised by 28% (the median by which the solid metals' calculated surface energies exceed their liquids' measured surface tensions), and were 0.76 J/m² too high on average, most of all on nitrides, SiC and diamond, and their differences were worse than predicting none (1.04 against 0.54 J/m²). The dipole is unchecked. Where two metals' barriers were calculated to differ by 0.65 eV or more, the measured difference was typically a third of that, so a ranking of metals is the calculation's, and may not hold in real contacts. The 25 electron barriers that were calculated at 0.6 eV or less, with 1.5 eV or more for holes, were 0.5 eV too low on average. About a fifth of the library was added after this comparison: most of its magnets, ordered alloys and semimetals, every crystal of over 24 atoms, and those with Pr, Nd or a noble gas. Eleven electron barriers with those metals, seven of them Cr's, were then 0.77 eV off, or 0.43 without Cr on BN, which was 2.2 eV too low. Three more were stopped unfinished.", "properties": {"electron barrier": {"bar": "missed, with an error in a change of substrate of 0.63 eV, against a bar of 0.40 and 1.31 for predicting no change", "least_change_taken_as_resolved": "0.65 eV"}, "hole barrier": {"bar": "missed, with an error in a change of substrate of 0.80 eV, against a bar of 0.40 and 1.71 for predicting no change", "least_change_taken_as_resolved": "0.8 eV"}}, "failed": {"a barrier's change between two metals on one substrate": "an error of 0.44 eV, against a bar of 0.40 and 0.38 for predicting no change", "work of separation": "an error in a change of 1.04 J/m², against a bar of 0.45 and 0.54 for predicting no change"}}, "warnings": ["Nothing tests how far the two crystals would react in time, or whether this interface could be grown. Other faces, endings or oxygen contents can give very different values."], "caution": "Some of these results are doubtful; see the notes after them.", "substrate": {"formula": "ZnGa2O4", "space_group": "Fd-3m", "face": "(111)", "cells_in_the_ending": 2, "outer_planes_before_relaxing": "Ga, Zn₂ at 0.6 Å, O₈ at 1.3 Å, Ga₆ at 2.4 Å", "on_the_relaxed_bare_face": "each element's outermost atom lies at a depth of 0.0 Å for Ga, 0.7 Å for Zn and 0.8 Å for O", "hse06_gap_eV": 4.42, "r2scan_rvv10_gap_without_spin_orbit_coupling_eV": 3.2, "spin_orbit_coupling_included": true, "bare_ionisation_energy_eV": 6.49, "bare_electron_affinity_eV": 2.07}, "film": {"formula": "In", "space_group": "I4/mmm", "face": "(101)", "cells_in_the_ending": 1, "outer_planes_before_relaxing": "In, In at 2.7 Å", "note": "The lattice lengths are the unstrained crystal's, and the bare levels the strained film's.", "bare_work_function_eV": 3.9}, "fit": "6 cells of In(101) on 2 of ZnGa₂O₄(111), with [1-3-1] along [1-10], in 60.0 Å² and 142 atoms; the film is strained by +2.7% and +2.1% in the plane and −4.1% along its normal", "values": {"electron_barrier_eV": 0.65, "hole_barrier_eV": 3.77, "work_of_separation_J_per_m2": 2.08, "shortest_distance_across_A": 2.23, "interface_dipole_eV": 1.18}, "standard_errors": {"electron_barrier_eV": 0.17, "hole_barrier_eV": 0.17, "interface_dipole_eV": 0.17}, "definitions": {"electron_barrier_eV": "The substrate's conduction edge less the Fermi level.", "hole_barrier_eV": "The Fermi level less the substrate's valence edge.", "work_of_separation_J_per_m2": "The energy to part the interface into two relaxed slabs, with the film still strained.", "shortest_distance_across_A": "The shortest distance between an atom of the substrate and one of the film.", "interface_dipole_eV": "How far joining raises the film's levels against the substrate's, from where a common vacuum level puts them.", "standard_errors": "Rough allowances for tied endings, a field in a slab, charge in r²SCAN's bands or a semimetal's gap on the k-mesh. They aren't statistical, and leave out the method's own error."}, "search": ["the learned potential PET-MAD, with D3's dispersion, relaxed 32 placings, and has a work of separation of 1.98 J/m² for this one", "ZnGa₂O₄(111) is made neutral by a partly filled outer plane, and ends, before relaxing and in 2 cells of its face, in Ga, Zn₂ at 0.6 Å, O₈ at 1.3 Å, Ga₆ at 2.4 Å"], "other_endings": [], "bonding": "shortest distance across 2.23 Å (In–O, the film's atom first); contacts within 1.17 times their covalent radii and 0.7 Å of both atoms' shortest: In–O 8.3 per nm² at 2.23–2.27 Å, In–Ga 1.7 per nm² at 2.62 Å, In–Zn 3.3 per nm² at 2.68–2.70 Å", "structure": {"cell_A": [[-2.942, 5.096, 0.0], [-8.827, -5.096, 0.0], [0.0, 0.0, 44.8]], "symbols": "Ga Zn Zn O O O O O O O O Ga Ga Ga Ga Ga Ga O O O O O O O O Zn Zn Ga Ga Zn Zn O O O O O O O O Ga Ga Ga Ga Ga Ga O O O O O O O O Zn Zn Ga Ga Zn Zn O O O O O O O O Ga Ga Ga Ga Ga Ga O O O O O O O O Zn Zn Ga Ga Zn Zn O O O O O O O O Ga Ga Ga Ga Ga Ga O O O O O O O O Zn Zn Ga In In In In In In In In In In In In In In In In In In In In In In In In In In In In In In", "substrate_atoms": 112, "positions_from_the_learned_potential_A": [[-5.89, 3.39, 6.91], [-8.92, 1.65, 7.61], [-2.86, 1.74, 7.64], [-7.44, -2.47, 7.93], [-7.25, 2.6, 7.77], [-8.8, -0.12, 7.93], [-4.54, 2.58, 7.76], [-10.18, -2.48, 7.97], [-2.98, -0.13, 7.75], [-0.04, -0.02, 8.06], [-5.85, 0.02, 8.08], [-4.49, -0.83, 9.11], [-4.32, 4.3, 9.13], [-5.91, 1.62, 9.11], [-10.25, -0.83, 8.92], [-7.38, -0.87, 8.9], [-8.79, -3.37, 8.92], [-2.94, -1.69, 9.95], [-8.81, -1.69, 10.06], [-7.22, 0.8, 10.24], [-10.45, 0.76, 10.2], [-5.86, -1.56, 10.23], [-1.37, 0.77, 10.24], [-4.5, 0.8, 10.21], [-2.96, 3.53, 10.24], [-5.93, -3.42, 10.86], [-2.9, 1.72, 10.9], [-8.79, -5.08, 11.44], [-5.92, -0.02, 11.47], [-5.88, 3.4, 12.05], [-8.84, -1.7, 11.99], [-4.55, -0.77, 12.72], [-1.34, -0.77, 12.72], [-5.88, 1.54, 12.72], [-10.43, -0.77, 12.72], [-7.22, -0.77, 12.72], [-8.83, -3.55, 12.72], [-8.83, 1.7, 12.83], [-2.94, 1.7, 12.83], [-1.47, 0.85, 13.86], [-7.36, -4.25, 13.86], [-2.94, 3.4, 13.86], [-7.36, 0.85, 13.86], [-4.41, 0.85, 13.86], [-5.88, -1.7, 13.86], [-8.83, -5.1, 14.9], [-5.88, 0.0, 14.9], [-4.28, 2.47, 15.01], [-4.55, -2.63, 15.01], [-2.94, 0.16, 15.01], [-7.22, -2.63, 15.01], [-1.61, 2.47, 15.01], [-8.83, 0.16, 15.01], [-5.88, 3.4, 15.66], [-8.83, -1.7, 15.66], [-5.88, -3.4, 16.26], [-2.94, 1.7, 16.26], [-8.83, -5.1, 16.87], [-5.88, 0.0, 16.87], [-1.61, 0.93, 17.52], [-7.22, -4.17, 17.52], [-2.94, 3.24, 17.52], [-7.49, 0.93, 17.52], [-4.28, 0.93, 17.52], [-5.88, -1.85, 17.52], [-5.88, 3.4, 17.63], [-8.83, -1.7, 17.63], [-7.36, -2.55, 18.67], [-4.41, -2.55, 18.67], [-8.83, 0.0, 18.67], [-4.41, 2.55, 18.67], [-1.47, 2.55, 18.67], [-2.94, -0.0, 18.67], [-5.88, -3.4, 19.7], [-2.94, 1.7, 19.7], [-10.16, -0.93, 19.81], [-1.61, -0.93, 19.81], [-8.83, -3.24, 19.81], [-4.28, -0.93, 19.81], [-7.49, -0.93, 19.81], [-5.88, 1.85, 19.81], [-8.83, -5.1, 20.44], [-5.89, -0.0, 20.43], [-2.94, -1.69, 21.04], [-8.83, -1.71, 21.05], [-5.89, -3.4, 21.64], [-2.93, 1.71, 21.65], [-7.49, -2.47, 22.32], [-4.29, -2.47, 22.32], [-8.83, -0.15, 22.32], [-4.55, 2.63, 22.32], [-10.16, -2.47, 22.33], [-2.94, -0.15, 22.33], [-8.83, -5.09, 22.44], [-5.88, -0.0, 22.43], [-4.41, -0.86, 23.43], [-1.46, -0.84, 23.46], [-5.88, 1.71, 23.42], [-10.3, -0.84, 23.45], [-7.37, -0.86, 23.42], [-8.83, -3.4, 23.48], [-2.95, -1.7, 24.51], [-8.82, -1.69, 24.5], [-7.22, 0.78, 24.6], [-7.46, -4.31, 24.6], [-5.89, -1.54, 24.62], [-1.35, 0.77, 24.62], [-4.57, 0.76, 24.62], [-2.94, 3.52, 24.57], [-5.89, -3.39, 25.27], [-2.94, 1.69, 25.21], [-5.91, 0.0, 25.8], [-6.36, 1.73, 37.89], [-5.35, 3.43, 35.25], [-4.36, -1.66, 32.72], [-6.48, 1.89, 30.21], [-5.44, -0.33, 28.36], [-3.42, 3.43, 37.89], [-11.24, 0.03, 35.25], [-1.42, 0.04, 32.72], [-3.49, 3.51, 30.29], [-3.21, 2.04, 27.83], [-3.42, 0.03, 37.89], [-2.41, 1.73, 35.25], [-4.36, 1.74, 32.72], [-3.21, 0.06, 30.26], [-5.83, 3.41, 26.76], [-9.3, 0.03, 37.89], [-8.3, 1.73, 35.25], [-7.3, -3.36, 32.72], [-9.66, 0.01, 30.19], [-8.8, -1.49, 26.73], [-9.3, -3.36, 37.89], [-8.3, -1.67, 35.25], [-10.24, -1.66, 32.72], [-9.27, -3.86, 28.79], [-11.74, -0.04, 26.16], [-6.36, -1.66, 37.89], [-5.35, 0.03, 35.25], [-7.3, 0.04, 32.72], [-7.3, -1.85, 30.11], [-8.48, 1.61, 27.92]], "relaxed_positions_A": [[-5.89, 3.39, 6.91], [-8.92, 1.65, 7.61], [-2.86, 1.74, 7.64], [-7.44, -2.47, 7.93], [-7.25, 2.6, 7.77], [-8.8, -0.12, 7.93], [-4.54, 2.58, 7.76], [-10.18, -2.48, 7.97], [-2.98, -0.13, 7.75], [-0.04, -0.02, 8.06], [-5.85, 0.02, 8.08], [-4.49, -0.83, 9.11], [-4.32, 4.3, 9.13], [-5.91, 1.62, 9.11], [-10.25, -0.83, 8.92], [-7.38, -0.87, 8.9], [-8.79, -3.37, 8.92], [-2.94, -1.69, 9.95], [-8.81, -1.69, 10.06], [-7.22, 0.8, 10.24], [-10.45, 0.76, 10.2], [-5.86, -1.56, 10.23], [-1.37, 0.77, 10.24], [-4.5, 0.8, 10.21], [-2.96, 3.53, 10.24], [-5.93, -3.42, 10.86], [-2.9, 1.72, 10.9], [-8.79, -5.08, 11.44], [-5.92, -0.02, 11.47], [-5.88, 3.4, 12.05], [-8.84, -1.7, 11.99], [-4.55, -0.77, 12.72], [-1.34, -0.77, 12.72], [-5.88, 1.54, 12.72], [-10.43, -0.77, 12.72], [-7.22, -0.77, 12.72], [-8.83, -3.55, 12.72], [-8.83, 1.7, 12.83], [-2.94, 1.7, 12.83], [-1.47, 0.85, 13.86], [-7.36, -4.25, 13.86], [-2.94, 3.4, 13.86], [-7.36, 0.85, 13.86], [-4.41, 0.85, 13.86], [-5.88, -1.7, 13.86], [-8.83, -5.1, 14.9], [-5.88, 0.0, 14.9], [-4.28, 2.47, 15.01], [-4.55, -2.63, 15.01], [-2.94, 0.16, 15.01], [-7.22, -2.63, 15.01], [-1.61, 2.47, 15.01], [-8.83, 0.16, 15.01], [-5.88, 3.4, 15.66], [-8.83, -1.7, 15.66], [-5.88, -3.4, 16.26], [-2.94, 1.7, 16.26], [-8.83, -5.1, 16.87], [-5.88, 0.0, 16.87], [-1.61, 0.93, 17.52], [-7.22, -4.17, 17.52], [-2.94, 3.24, 17.52], [-7.49, 0.93, 17.52], [-4.28, 0.93, 17.52], [-5.88, -1.85, 17.52], [-5.88, 3.4, 17.63], [-8.83, -1.7, 17.63], [-7.36, -2.55, 18.67], [-4.41, -2.55, 18.67], [-8.83, 0.0, 18.67], [-4.41, 2.55, 18.67], [-1.47, 2.55, 18.67], [-2.94, 0.0, 18.67], [-5.88, -3.4, 19.7], [-2.94, 1.7, 19.7], [-10.16, -0.93, 19.81], [-1.61, -0.93, 19.81], [-8.83, -3.24, 19.81], [-4.28, -0.93, 19.81], [-7.49, -0.93, 19.81], [-5.88, 1.85, 19.81], [-8.83, -5.1, 20.45], [-5.89, -0.0, 20.44], [-2.94, -1.7, 21.05], [-8.83, -1.71, 21.05], [-5.89, -3.4, 21.65], [-2.93, 1.7, 21.65], [-7.49, -2.47, 22.32], [-4.28, -2.47, 22.32], [-8.83, -0.16, 22.32], [-4.55, 2.62, 22.32], [-10.16, -2.47, 22.32], [-2.94, -0.16, 22.33], [-8.83, -5.09, 22.43], [-5.88, -0.01, 22.43], [-4.41, -0.86, 23.44], [-1.46, -0.85, 23.47], [-5.88, 1.71, 23.43], [-10.3, -0.84, 23.46], [-7.37, -0.86, 23.43], [-8.83, -3.4, 23.48], [-2.95, -1.71, 24.51], [-8.82, -1.69, 24.51], [-7.22, 0.77, 24.6], [-7.45, -4.3, 24.59], [-5.89, -1.55, 24.61], [-1.35, 0.77, 24.6], [-4.56, 0.76, 24.61], [-2.94, 3.52, 24.56], [-5.88, -3.4, 25.28], [-2.94, 1.69, 25.21], [-5.9, -0.0, 25.81], [-6.42, 1.77, 37.85], [-5.41, 3.47, 35.21], [-4.42, -1.62, 32.69], [-6.42, 1.91, 30.24], [-5.52, -0.3, 28.38], [-3.47, 3.47, 37.85], [-11.29, 0.07, 35.21], [-1.47, 0.08, 32.69], [-3.47, 3.54, 30.29], [-3.2, 1.99, 27.86], [-3.47, 0.07, 37.85], [-2.47, 1.77, 35.21], [-4.42, 1.78, 32.69], [-3.21, 0.02, 30.24], [-5.83, 3.46, 26.77], [-9.36, 0.07, 37.85], [-8.35, 1.77, 35.21], [-7.36, -3.32, 32.69], [-9.63, 0.08, 30.21], [-8.89, -1.46, 26.76], [-9.36, -3.32, 37.85], [-8.35, -1.63, 35.21], [-10.3, -1.62, 32.69], [-9.26, -3.91, 28.81], [-11.74, -0.04, 26.17], [-6.42, -1.63, 37.85], [-5.41, 0.07, 35.21], [-7.36, 0.08, 32.69], [-7.37, -1.87, 30.08], [-8.43, 1.67, 27.95]], "largest_force_eV_per_A": 0.019}, "notes_on_the_results": {"known_limit": "Against measurements of liquid metals on crystals with a gap, this method's works of separation did worse than predicting no change. They are those of ideal, clean faces, and can be many times the measured ones, above all on diamond, SiC and nitrides. Our DFT code often warns that a k-mesh, which is shifted off Γ, lacks the crystal's symmetry. For 107 bulk crystals with that warning, the HSE06 gaps were within 0.1 eV of VASP's. Its effect on the slabs is untested. ", "warnings": ["The slab of ZnGa₂O₄ carries a field, by which its levels are put 1.15 eV lower at the interface than in its middle. The values are less sure for that.", "Alone, the slab of ZnGa₂O₄ has states deep in its gap, as a face that isn't fully reconstructed does. Its bare levels, the dipole and the work may therefore be far from a real surface's, and so may the line-up where the crystals hardly bond.", "The joined cell has rearranged, moving an atom of In in In by 1.4 Å, and another search could end elsewhere.", "The calculated cell of In differs in shape from its measured one by over 5%, so the fit and the strains may not be the real crystal's.", "In the joined cell, through much of the slab of In, some distances between neighbours have changed by about 0.6 Å beyond any strain, so it may no longer have the structure that is named."]}, "run_times": ["structure search with the learned potential PET-MAD and D3 (142 atoms): 294 s on 16 vCPUs (Intel Xeon).", "r²SCAN+rVV10 potentials and edges of a bulk crystal in our DFT code (14 atoms): 4 s on 16 vCPUs (AMD EPYC).", "HSE06 band edges of a bulk crystal in our DFT code (14 atoms): 18 s on 16 vCPUs (Intel Xeon).", "r²SCAN+rVV10 relaxation of a slab in our DFT code, 3 runs (30 to 142 atoms): 31 to 334 s each on 16 vCPUs (AMD EPYC).", "r²SCAN+rVV10 single point of a slab in our DFT code (142 atoms): 264 s on 60 vCPUs (AMD EPYC).", "r²SCAN+rVV10 single point of a slab in our DFT code, 2 runs (30 to 112 atoms): 16 to 168 s each on 16 vCPUs (AMD EPYC)."]}